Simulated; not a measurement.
{"material": "amorphous Si₄₀Hf₃₁Zr₂₉ oxide", "family": "amorphous high-κ oxides", "design": {"base": "Hf", "second": "Zr", "second_percent": 29, "third": "Si", "third_percent": 40, "fourth": null, "fourth_percent": 0, "nitrogen": 0}, "nominal_atomic_percent": {"Hf": 10.33, "O": 66.67, "Si": 13.33, "Zr": 9.67}, "method": "One cell of this glass, which learned potentials quenched from the melt and DFT then relaxed. One cell's values scatter about the glass's. Springs kept the hot anions from pairing. So fast a quench leaves more disorder than a real glass has, and the composition may really crystallise or unmix. VASP then calculated the cells in r²SCAN+rVV10 at one k-point, without spin. A cell counts as relaxed if no force is over 0.15 eV/Å. A learned potential proposes how the ions follow a strain or a field, and directions in which it slides are pinned. That can leave one cell's modulus a fifth too high. The moduli are Voigt's averages, an upper bound. Neighbours are counted within 1.32 times the cation's usual distance to its three nearest anions, and their means are over the cations. The mean bond length averages each kind of bond's median. The formation energy is from the elements' crystals and molecules, whose runs had their own cutoff and k-meshes, with no correction. The electrons' responses are plain r²SCAN's. The spectrum is of independent electrons on a finer mesh, with the empty bands raised by HSE06's shift. Tauc's line is fitted where α is 30,000 to 200,000 per cm, and no gap is given where it ends well below the cells' lowest transitions. The index is at 633 nm, from ε∞ in a finite field, with that spectrum's dispersion.", "check_against_measurements": {"summary": "Against measurements on dense films and bulk glasses of oxides and oxynitrides, this method's mean error, and its root-mean-square error in a change, were: density 1% low and 5% (45 cases); Young's modulus 18% low and 21% (29 cases); index 1% high and 3% (34 cases); dielectric constant κ 3% low and 37% (76 cases); Tauc gap 13% low and 23% (31 cases, and 1 with no value). Over amorphous materials of all sorts, they were 1% high and 2% for 50 bond lengths, and 1% high and 13% for 53 coordination numbers. No formation energy or thermal conductivity was compared.", "properties": {"density": {"bar": "met", "least_change_taken_as_resolved": "12%"}, "Young's modulus": {"bar": "missed, with an error in a change of 21% (23% among films), against a bar of 11% and 64% for predicting no change", "least_change_taken_as_resolved": "26%"}, "refractive index": {"bar": "missed, with an error in a change of 4.1% among films, against a bar of 3.5% and 19% for predicting no change", "least_change_taken_as_resolved": "7%"}, "dielectric constant κ": {"bar": "missed, with an error in a change of 37% (45% among films), against a bar of 15% and 90% for predicting no change", "least_change_taken_as_resolved": "57%"}, "Tauc gap": {"bar": "missed, with an error in a change of 23%, against a bar of 9% and 39% for predicting no change", "least_change_taken_as_resolved": "26%"}, "mean bond length": {"bar": "missed, with an error in a change of 2.7% among films, against a bar of 2% and 22% for predicting no change", "least_change_taken_as_resolved": "4%"}, "mean coordination number": {"bar": "missed, with an error in a change of 13% (15% among films), against a bar of 10% and 69% for predicting no change", "least_change_taken_as_resolved": "17%"}}}, "atoms_in_the_cell": {"Hf": 10, "O": 66, "Si": 13, "Zr": 10}, "density_g_per_cm3": 5.082, "youngs_modulus_gpa": 93.646, "mean_coordination": 5.212, "mean_bond_length_angstrom": 1.953, "formation_energy_ev_per_atom": -3.376, "static_dielectric_constant": 11.112, "refractive_index": 1.84, "tauc_gap_ev": 5.691, "bulk_modulus_gpa": 56.387, "shear_modulus_gpa": 38.279, "electronic_dielectric_constant": 3.303, "hse06_gap_between_levels_at_gamma_ev": 5.598, "failures": [], "structure_from_the_learned_potential": {"cubic_cell_side_angstrom": 11.071, "positions_angstrom": {"Hf": [[0.051, 7.552, 4.344], [9.408, 6.131, 1.799], [8.764, 0.549, 7.651], [1.727, 4.878, 3.065], [9.758, 9.433, 1.695], [6.62, 8.081, 1.749], [5.969, 4.425, 9.659], [4.322, 6.651, 0.021], [1.25, 1.6, 6.94], [6.919, 10.761, 4.333]], "O": [[6.326, 3.865, 2.778], [4.342, 0.22, 0.692], [6.162, 4.663, 7.473], [5.135, 3.205, 5.415], [4.655, 7.793, 1.674], [7.885, 4.836, 9.761], [2.373, 8.806, 1.871], [8.688, 7.421, 9.296], [3.123, 3.978, 4.245], [10.484, 9.065, 5.62], [2.954, 2.489, 6.463], [2.076, 10.785, 6.602], [0.06, 5.995, 2.813], [10.48, 0.718, 6.695], [1.301, 0.632, 8.826], [3.823, 2.448, 2.038], [8.863, 10.625, 3.163], [7.923, 7.891, 6.535], [11.029, 0.595, 0.195], [2.573, 7.63, 10.541], [4.595, 0.414, 7.861], [8.907, 10.42, 0.01], [7.411, 4.896, 4.871], [7.169, 1.942, 4.356], [5.183, 2.674, 9.271], [2.99, 5.938, 1.939], [0.167, 8.586, 0.633], [2.3, 1.614, 0.038], [0.619, 3.36, 7.614], [5.435, 7.123, 6.64], [6.158, 7.459, 10.785], [8.85, 9.799, 8.361], [5.212, 6.13, 3.889], [0.898, 1.349, 4.783], [5.963, 9.621, 5.925], [6.42, 1.186, 1.905], [6.316, 8.91, 8.437], [0.493, 8.454, 8.133], [4.973, 0.504, 4.479], [9.954, 5.725, 8.23], [8.363, 10.925, 5.7], [10.463, 6.479, 5.857], [8.495, 8.07, 0.858], [3.574, 8.924, 7.348], [3.692, 5.119, 6.612], [7.376, 6.297, 2.508], [3.112, 9.384, 4.188], [8.814, 1.885, 0.788], [6.515, 9.845, 0.667], [9.619, 7.903, 3.04], [0.298, 3.964, 4.811], [5.07, 4.866, 0.246], [9.008, 4.283, 2.334], [9.958, 5.801, 11.004], [6.917, 1.575, 7.606], [1.963, 6.743, 4.293], [9.855, 1.931, 3.697], [6.35, 0.556, 10.054], [4.659, 5.937, 8.981], [0.987, 3.077, 2.552], [1.96, 10.072, 10.526], [8.98, 3.182, 6.658], [0.488, 9.772, 3.351], [9.374, 1.401, 9.336], [2.353, 0.311, 2.391], [6.459, 9.135, 3.363]], "Si": [[9.124, 5.864, 9.64], [1.734, 8.664, 0.358], [5.952, 0.278, 0.595], [6.444, 8.385, 6.914], [4.953, 5.797, 7.374], [1.324, 0.551, 10.427], [3.621, 3.745, 5.755], [6.573, 5.307, 3.542], [3.199, 1.194, 1.309], [9.465, 0.87, 10.827], [2.104, 9.936, 3.035], [5.683, 1.266, 8.684], [0.263, 2.589, 3.906]], "Zr": [[2.01, 9.576, 8.279], [8.231, 2.545, 2.54], [9.744, 7.884, 7.369], [7.108, 3.342, 6.089], [7.577, 8.989, 9.966], [10.473, 4.468, 6.652], [3.686, 7.302, 3.372], [5.133, 2.334, 3.505], [4.042, 10.486, 6.145], [10.237, 10.941, 4.78]]}}, "structure_relaxed_by_dft": {"cubic_cell_side_angstrom": 11.04, "positions_angstrom": {"Hf": [[0.065, 7.529, 4.33], [9.393, 6.133, 1.796], [8.732, 0.552, 7.623], [1.737, 4.865, 3.048], [9.725, 9.423, 1.692], [6.601, 8.06, 1.751], [5.956, 4.396, 9.636], [4.31, 6.614, 0.017], [1.241, 1.584, 6.937], [6.895, 10.733, 4.308]], "O": [[6.317, 3.869, 2.794], [4.325, 0.226, 0.669], [6.145, 4.644, 7.463], [5.135, 3.199, 5.418], [4.643, 7.767, 1.66], [7.876, 4.802, 9.736], [2.37, 8.786, 1.869], [8.657, 7.388, 9.266], [3.136, 3.931, 4.225], [10.466, 9.039, 5.602], [2.962, 2.443, 6.447], [2.051, 10.737, 6.577], [0.08, 5.993, 2.797], [10.456, 0.703, 6.677], [1.283, 0.619, 8.8], [3.816, 2.478, 2.001], [8.812, 10.6, 3.15], [7.9, 7.877, 6.495], [10.993, 0.59, 0.217], [2.564, 7.606, 10.504], [4.549, 0.388, 7.859], [8.877, 10.396, 0.004], [7.424, 4.885, 4.884], [7.141, 1.932, 4.348], [5.14, 2.654, 9.261], [2.992, 5.931, 1.929], [0.156, 8.542, 0.64], [2.291, 1.634, 0.009], [0.63, 3.357, 7.585], [5.42, 7.096, 6.621], [6.148, 7.444, 10.755], [8.828, 9.775, 8.335], [5.201, 6.119, 3.906], [0.91, 1.338, 4.767], [5.939, 9.609, 5.903], [6.389, 1.186, 1.91], [6.289, 8.897, 8.407], [0.492, 8.431, 8.114], [4.946, 0.518, 4.452], [9.936, 5.702, 8.202], [8.333, 10.898, 5.686], [10.439, 6.458, 5.832], [8.477, 8.041, 0.862], [3.564, 8.877, 7.279], [3.666, 5.089, 6.61], [7.372, 6.291, 2.524], [3.096, 9.386, 4.176], [8.767, 1.894, 0.781], [6.511, 9.821, 0.684], [9.592, 7.895, 3.044], [0.312, 3.956, 4.783], [5.091, 4.844, 0.268], [9.002, 4.283, 2.343], [9.954, 5.781, 10.975], [6.877, 1.563, 7.587], [1.979, 6.709, 4.285], [9.83, 1.92, 3.69], [6.344, 0.547, 10.023], [4.637, 5.915, 8.972], [0.996, 3.063, 2.527], [1.946, 10.045, 10.513], [8.976, 3.116, 6.642], [0.479, 9.767, 3.32], [9.354, 1.408, 9.303], [2.342, 0.335, 2.361], [6.369, 9.108, 3.364]], "Si": [[9.112, 5.837, 9.614], [1.722, 8.629, 0.358], [5.938, 0.279, 0.595], [6.42, 8.369, 6.885], [4.931, 5.776, 7.362], [1.312, 0.553, 10.401], [3.615, 3.715, 5.749], [6.572, 5.308, 3.564], [3.193, 1.219, 1.28], [9.431, 0.879, 10.796], [2.093, 9.935, 3.015], [5.644, 1.248, 8.663], [0.272, 2.576, 3.884]], "Zr": [[2.028, 9.532, 8.261], [8.206, 2.554, 2.544], [9.715, 7.866, 7.352], [7.1, 3.315, 6.086], [7.551, 8.958, 9.94], [10.442, 4.455, 6.621], [3.693, 7.317, 3.372], [5.093, 2.355, 3.496], [4.014, 10.468, 6.098], [10.209, 10.912, 4.773]]}}, "run_times": ["melt and quench on the learned potential PET-MAD-S 1.6 (with VASP's single points, to correct its pressure), 6 runs (96 to 102 atoms): 5,330 to 8,624 s each on 4 vCPUs (AMD EPYC).", "r²SCAN+rVV10 relaxation in VASP, 6 runs (96 to 102 atoms): 394 to 702 s each on 16 vCPUs (AMD EPYC).", "r²SCAN response to a field in VASP, 4 runs (96 to 99 atoms): 677 to 2,765 s each on 16 vCPUs (AMD EPYC, Intel Xeon).", "r²SCAN+rVV10 force constants in VASP, 4 runs (96 to 99 atoms): 573 to 814 s each on 16 vCPUs (AMD EPYC, Intel Xeon).", "r²SCAN+rVV10 elastic constants in VASP, 6 runs (96 to 102 atoms): 546 to 1,934 s each on 16 vCPUs (AMD EPYC, Intel Xeon).", "HSE06 levels in VASP, 4 runs (96 to 99 atoms): 173 to 276 s each on 16 vCPUs (AMD EPYC, Intel Xeon).", "r²SCAN optical spectrum in VASP, 4 runs (96 to 99 atoms): 380 to 894 s each on 16 vCPUs (AMD EPYC, Intel Xeon)."]}